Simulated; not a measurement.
{"formula": "Y10C3Bi4", "space_group": "I4/mmm", "property": "relaxed structure and formation energy", "method": {"name": "r²SCAN+rVV10", "program": "dft"}, "notes": ["A learned potential took the relaxation's first steps, and DFT finished it. No distortion of lower symmetry was looked for, except any that an order of spins or orbitals brings, so the crystal may be unstable against one.", "The values with spin–orbit coupling rest on a further run, with no atom moved. All the others leave it out. In our tests on four compounds of Pb, formation energies lay 0.12 eV per atom below measured enthalpies on average without the coupling, and 0.03 below with it.", "The hull is built from a list of measured and predicted phases of these elements, in the same method. Most of those were relaxed by a learned potential and then loosely by DFT, which in a few left the potential's cell as it was.", "In our tests the cohesive energies of 22 transition metals missed by 0.4 eV per atom on average, and a compound carries its elements' errors in proportion.", "Without spin–orbit coupling, which lowers free atoms of Tl, Pb, Bi and Po, the cohesive energy is too high.", "The states at the Fermi level are averaged over about 0.1 eV.", "A label such as Y1 counts that element's sites, in the structure's order.", "Our list of phases has no other structure of this formula, so none was compared."], "values": {"formation_energy_eV_per_atom": -0.766, "energy_above_hull_meV_per_atom": 11, "cohesive_energy_eV_per_atom": 5.28, "band_gap_eV": 0.0, "states_at_fermi_level_per_eV_per_atom": 0.61, "unenhanced_sommerfeld_coefficient_mJ_per_K2_per_mol_of_atoms": 1.43, "density_g_per_cm3": 6.98, "volume_Å3_per_atom": 24.65, "magnetic_order": "none", "formation_energy_with_spin_orbit_eV_per_atom": -0.744, "band_gap_with_spin_orbit_eV": 0.0, "states_at_fermi_level_with_spin_orbit_per_eV_per_atom": 0.61, "dimensions_of_bonding": 3, "is_polar": false, "nearest_neighbours_Å": {"Y–C": 2.39, "Y–Bi": 3.21}, "neighbours": {"Y1, Y2 and Y4": "2 C at 2.43 to 2.51 Å (175 to 180° apart), 4 Bi at 3.34 to 3.44 Å and 8 Y at 3.42 to 3.49 Å", "Y3": "1 C at 2.39 Å, 5 Bi (1 at 3.21 and 4 at 3.45 Å) and 4 Y at 3.49 Å", "C1 and C2": "6 Y at 2.39 to 2.51 Å [CY₆ octahedron]", "Bi1": "9 Y (1 at 3.21, 4 at 3.34 and 4 at 3.45 Å)", "Bi2": "12 Y (4 at 3.43 and 8 at 3.44 Å) [cuboctahedron]"}, "lowest_mixture_of_other_formulas": [{"formula": "Y3CBi", "space_group": "Cmmm", "share_of_atoms": 0.882, "formation_energy_eV_per_atom": -0.728, "structure_is_from": "OQMD"}, {"formula": "YBi", "space_group": "Fm-3m", "share_of_atoms": 0.118, "formation_energy_eV_per_atom": -1.141, "structure_is_from": "the Materials Project"}], "energy_above_that_mixture_meV_per_atom": 11}, "structure": {"cell": {"a": 4.867, "c": 35.378}, "sites": [["Y", "4c", 0, 0.5, 0], ["Y", "4e", 0, 0, 0.069], ["Y", "4e", 0, 0, 0.2076], ["Y", "8g", 0, 0.5, 0.1369], ["C", "2a", 0, 0, 0], ["C", "4e", 0, 0, 0.14], ["Bi", "4e", 0, 0, 0.2984], ["Bi", "4e", 0, 0, 0.4313]], "relaxed_in": "r²SCAN+rVV10", "before_relaxation": {"source": "a calculated one from the Alexandria database", "space_group": "I4/mmm", "cell": {"a": 4.906, "c": 35.697}, "sites": [["Y", "4c", 0, 0.5, 0], ["Y", "4e", 0, 0, 0.069], ["Y", "4e", 0, 0, 0.2069], ["Y", "8g", 0, 0.5, 0.137], ["C", "2a", 0, 0, 0], ["C", "4e", 0, 0, 0.1398], ["Bi", "4e", 0, 0, 0.298], ["Bi", "4e", 0, 0, 0.4312]]}}, "notes_on_the_results": {"notes": ["The formation energy is relative to hcp Y (ferromagnetic in r²SCAN+rVV10, unlike the real metal; the moments lower that metal by about 40 meV per Y atom), graphite and rhombohedral Bi.", "The relaxed crystal is itself among the listed phases, one from Alexandria.", "No lower state came from starting with parallel or opposed spins. The first, coarse run had moments, which died in the relaxation."], "on_the_method": {"known_error": "On compounds with a large volume per atom in our tests, it missed measured formation enthalpies by 0.06 eV per atom and volumes by 1.7% on average. Its competing phases and elements may have used any of our builds. Put on one zero, their energies agreed within 0.13 meV per atom in nine of ten, but about one magnetic run in fifty ended in another state."}}, "run_times": {"relaxation_and_ground_state": ["The learned potential PET-MAD, first guess at the structure, which DFT may not use (17 atoms): 12 s on 4 vCPUs (Intel Xeon).", "r²SCAN+rVV10 single point, 2 runs (17 atoms): 15 s (81 k-points, light settings) and 31 s (25 k-points, spin-polarised) on 4 vCPUs (AMD EPYC).", "r²SCAN+rVV10 single point, 11 runs (17 atoms): from 10 s (200 k-points) to 22 s (81 k-points, spin-polarised, light settings) on 16 vCPUs (AMD EPYC), summing to 2.6 min.", "r²SCAN+rVV10 relaxation, 2 runs (17 atoms, 128 k-points, spin-polarised, 5 steps): 30 to 36 s each on 16 vCPUs (AMD EPYC).", "r²SCAN+rVV10 single point with band energies (17 atoms, 128 k-points, bands at 74 k-points): 20 s on 16 vCPUs (AMD EPYC).", "r²SCAN+rVV10 single point with density of states (17 atoms, 49 k-points, 392-point k-mesh for the density of states): 13 s on 16 vCPUs (AMD EPYC).", "r²SCAN+rVV10+SOC single point with density of states (17 atoms, 49 k-points, 392-point k-mesh for the density of states): 29 s on 16 vCPUs (AMD EPYC).", "Together these used 80 vCPU-minutes."]}}